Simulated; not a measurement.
{"property": "formation energy and charge levels of a defect in a 2D semiconductor or insulator", "host": "monolayer MoTe₂ (2H)", "formula": "MoTe2", "defect": "an adatom of Li", "symbol": "Li_ad", "series": ["Adatoms on monolayer MoTe₂, with what is put in changing", "Monolayers with Li as an adatom, with the host changing"], "method": "Plane-wave PAW DFT in our DFT code, on a free-standing monolayer that repeats only in its plane, with no symmetry and no vibrations. r²SCAN+rVV10 made 83 rough relaxations in a cell of 36 sites at one k-point, from different sites, remade bonds, random moves and net spins, and from the lowest neutral shapes among 120 relaxations in the learned potential PET-MAD and in another. r²SCAN+rVV10 relaxed the lowest few at each charge in the main cell of 108 sites at Γ, and HSE06, which has no dispersion here, relaxed the lowest few of those, and each charge's shape at the next. r²SCAN+rVV10 also tried HSE06's lowest. rev-vdW-DF2 relaxed only r²SCAN+rVV10's lowest, or failing that HSE06's. Each of these three functionals has its own lattice, which is held. Forces were brought under 0.025 eV/Å. The charges from −2 to +2 were tried. The screened hybrid is a single point on HSE06's structure. It is r²SCAN with a share of exact exchange that follows the sheet's calculated screening, from 5% at short range to 100% at long range. Spin–orbit coupling is only in the values that name it, which are single points with any moment along the normal. Each listed charge's lowest state in the main cell was tested by our DFT code's search for lower electronic states. A charged cell is corrected to a lone defect by our own form of the dielectric-slab correction (after Komsa and others, Phys. Rev. X 4, 031044), with r²SCAN+rVV10's static polarisabilities and the far atoms' potentials.", "lab_check_and_known_error": "This kind missed its lab check for levels, sites and ionisation energies, and passed it for the type of doping. The levels were measured by tunnelling in Mo and W dichalcogenides on substrates, while these sheets are free, and are themselves uncertain by 0.1 to 0.35 eV. With spin–orbit shifts added, HSE06's one-electron levels missed 21 measured depths by 0.30 eV on average (14% of the gap, against a mark of 10%), mostly by being shallower, and ordered 87% of clearly different pairs rightly. Its charge transition levels missed 12 by 0.29 eV (15%), the screened hybrid's by 0.27 (14%), and both ordered only 55% rightly. HSE06 had the measured type of doping in 24 of 26 cases, and the site, shape or spin in 10 of 14, some of them measured on thicker crystals, and two hosts' ionisation energies missed by 3% on average. Before doubtful measurements were set aside those were 25 of 29, 10 of 15 and, for three hosts, 6%. No formation energy was checked against a measurement. In r²SCAN+rVV10, and mostly in Mo and W dichalcogenides, a cell about twice as large moved formation energies and levels by 0.02 eV on average (under 1% of the mean energy or gap), though a shallow carrier's can move by 0.2. In that functional VASP repeated 49 formation energies to 0.02 eV on average (0.7% of their mean size), and 99 levels to under 0.01 eV (0.3% of the gap). In 59 cases from across this kind, a search with three times the starts found an HSE06 state that was over 0.1 eV lower (4% of a typical gap) at 10 of 195 charges, by up to 0.85 eV, though at none in a Mo or W dichalcogenide.", "definitions": "A defect counts as named while its guests stay near their sites and no other atom leaves its own by most of a bond. Other defects of the same atoms, such as swaps, weren't searched in full. Charge transition levels are thermodynamic, between the lowest shapes and spins found at each charge, and include the weakly screened energy of charging a sheet in vacuum. Of the band gaps, only the screened hybrid's and G₀W₀'s have that energy too, so a level just beyond another method's edge (a negative depth) can be inside a free sheet's gap. The screened hybrid's depths can be a few tenths of an eV too large, as its gap is mostly wider than G₀W₀'s and lacks spin–orbit coupling. A substrate or a dielectric would narrow the gap, and make donors and acceptors shallower. A carrier spreads over the cell if its mean weight on the outer half of the atoms is over 60% of that on all. A charge that is only such a carrier isn't counted, and a method that doesn't hold a charge has no value for its levels. A defect that is positive at mid-gap acts as a donor, and one that is negative as an acceptor, while a neutral one may still be a deep trap. There two charges are given where a level lies within 0.1 eV, and a neutral defect's spread carrier counts as given up. The screening length is 2π times the in-plane polarisability. One-electron levels are Kohn–Sham eigenvalues above that method's valence band, aligned by the far atoms with no charge correction. They're among the ten bands on either side of the last filled one, less those that spread over the cell. Without spin or spin–orbit coupling each holds two electrons. HSE06's solid reservoirs have r²SCAN+rVV10's cells, which are scaled to its own minimum unless they hold layers, chains or molecules. In a limit that is rich in one of the host's elements, the monolayer sets the other's, and no further compound is considered. A method in which the monolayer is unstable against its elements has no such limits. Heights count from the bent sheet, and nearest atoms are in Å from the defect's middle, with z along the normal. Moments are Hirshfeld's. A small v is a vacancy.", "notes": ["Li_ad(0) has opposed moments in HSE06, which favours them, so it may be a broken-symmetry stand-in for the true spin state. Its largest moment is 0.8 μB there, and 0.7 in r²SCAN+rVV10.", "Li_ad(-1) has opposed moments in HSE06, which favours them, so it may be a broken-symmetry stand-in for the true spin state. Its largest moment is 1.1 μB there, and 0.0 in r²SCAN+rVV10.", "At the charge +2, r²SCAN+rVV10 didn't hold a further hole at the defect.", "In HSE06 the level to the charge -2 lies well inside the conduction band, and isn't listed.", "In HSE06 and the screened hybrid the charge -1 is stable over less than 0.15 eV, which is within the method's error."], "host_values": {"lattice_constants_Å": {"HSE06": [3.512], "r²SCAN+rVV10": [3.54], "rev-vdW-DF2": [3.538]}, "bonds_in_HSE06_Å": {"Mo–Te": [2.7]}, "band_gap_eV": {"HSE06": 1.57, "screened hybrid": 1.9, "r²SCAN+rVV10": 1.17, "rev-vdW-DF2": 1.11, "r²SCAN+rVV10 with spin–orbit coupling": 1.04, "G₀W₀ from r²SCAN, on HSE06's structure": 1.67}, "valence_band_from_the_vacuum_eV": {"HSE06": -5.22, "screened hybrid": -5.4, "r²SCAN+rVV10": -5.08, "rev-vdW-DF2": -5.08, "r²SCAN+rVV10 with spin–orbit coupling": -4.95}, "static_screening_length_in_r²SCAN+rVV10_Å": 67.6, "carriers_trapped_by_the_perfect_sheet": {"about": "In the same cells and methods, the sheet with no defect was searched for a pair of holes or of electrons that traps itself, from joined atoms and broken bonds, and in HSE06 for a single carrier, from a few distortions. A positive depth means that they are lower trapped than in the band, and a negative one that the state is metastable. No barrier to trapping was calculated, and none of this was checked against a measurement.", "states": [{"carriers": "an electron", "structure_in_HSE06": "No bond is made or broken. The largest moment is 0.78 μB, on Mo.", "transition": "(0/-1)", "below_the_conduction_band_eV": {"HSE06": -0.06, "screened hybrid": 0.02}}, {"carriers": "two electrons", "structure_in_HSE06": "No bond is made or broken. The largest moment is 0.80 μB, on Mo.", "transition": "(0/-2)", "below_the_conduction_band_eV": {"HSE06": -0.33, "screened hybrid": -0.24}}]}, "formation_energy_eV_per_formula_unit": {"HSE06": -1.0, "r²SCAN+rVV10": -0.66, "rev-vdW-DF2": -0.53}}, "formation_energy_when_neutral_eV": {"caution": "Some of these results are doubtful; see the notes after them.", "from bcc Li": {"HSE06": 0.05, "r²SCAN+rVV10": 0.05, "rev-vdW-DF2": 0.15}, "notes_on_the_results": {"caution": ["In rev-vdW-DF2 a carrier spreads over the cell, unlike in HSE06."]}}, "energy_released_as_the_free_neutral_atom_joins_the_sheet_eV": {"HSE06": 1.51, "r²SCAN+rVV10": 1.57, "rev-vdW-DF2": 1.41}, "charge_with_the_Fermi_level_at_mid_gap": {"HSE06": "+1", "screened hybrid": "+1", "r²SCAN+rVV10": "+1", "rev-vdW-DF2": "+1"}, "charges_stable_within_the_gap": {"HSE06": [1, 0, -1], "screened hybrid": [1, 0, -1]}, "charge_transition_levels": [{"transition": "(+1/0)", "caution": "Some of these results are doubtful; see the notes after them.", "from_the_vacuum_eV": {"HSE06": -4.26, "screened hybrid": -4.18, "r²SCAN+rVV10": -4.24, "rev-vdW-DF2": -4.27, "r²SCAN+rVV10 with spin–orbit coupling": -4.22}, "above_the_valence_band_eV": {"HSE06": 0.95, "screened hybrid": 1.22, "r²SCAN+rVV10": 0.84, "rev-vdW-DF2": 0.81, "r²SCAN+rVV10 with spin–orbit coupling": 0.72}, "below_the_conduction_band_eV": {"HSE06": 0.62, "screened hybrid": 0.68, "r²SCAN+rVV10": 0.33, "rev-vdW-DF2": 0.3, "r²SCAN+rVV10 with spin–orbit coupling": 0.31}, "notes_on_the_results": {"caution": ["In rev-vdW-DF2 a carrier spreads over the cell, unlike in HSE06."]}}, {"transition": "(0/-1)", "caution": "Some of these results are doubtful; see the notes after them.", "from_the_vacuum_eV": {"HSE06": -3.67, "screened hybrid": -3.59, "r²SCAN+rVV10": -3.56, "rev-vdW-DF2": -3.67, "r²SCAN+rVV10 with spin–orbit coupling": -3.55}, "above_the_valence_band_eV": {"HSE06": 1.54, "screened hybrid": 1.81, "r²SCAN+rVV10": 1.51, "rev-vdW-DF2": 1.41, "r²SCAN+rVV10 with spin–orbit coupling": 1.39}, "below_the_conduction_band_eV": {"HSE06": 0.03, "screened hybrid": 0.1, "r²SCAN+rVV10": -0.34, "rev-vdW-DF2": -0.3, "r²SCAN+rVV10 with spin–orbit coupling": -0.36}, "notes_on_the_results": {"caution": ["In HSE06 and the screened hybrid the perfect sheet's own level for trapped electrons is deeper than this one or within 0.2 eV of it, so in this step the defect holds them little better, if at all. In rev-vdW-DF2 a carrier spreads over the cell, unlike in HSE06. At the charge -1 the carrier is lower when spread over the cell in r²SCAN+rVV10, where a higher state that holds it is counted."]}}], "agreement_of_the_methods": "HSE06, r²SCAN+rVV10 and rev-vdW-DF2 agree on the sign of the formation energy from the elements, and span 0.10 eV, or 67% of the largest. HSE06, screened hybrid, r²SCAN+rVV10 and rev-vdW-DF2 agree on its charge at mid-gap. From the vacuum, the 4 functionals' (+1/0) levels span 0.09 eV, or 6% of HSE06's gap. From the vacuum, the 4 functionals' (0/-1) levels span 0.11 eV, or 7% of HSE06's gap.", "states": [{"charge": 1, "method": "HSE06", "net_spin_μB": 0, "structure": "One Li lies 1.73 Å beyond the sheet's outer plane of atoms, in line with a site of Mo along the normal, with 3 Te at 2.71 Å.", "Bader_charges_e": ["Li +0.90"], "one_electron_levels_in_the_gap_eV": {"HSE06": [], "r²SCAN+rVV10 with spin–orbit coupling": []}, "charge_correction_eV": 0.76, "nearest_atoms": ["Li 0.00 0.00 3.54", "Te 0.00 2.07 1.79", "Te -1.79 -1.04 1.79", "Te 1.79 -1.04 1.79", "Mo 0.00 0.00 0.04"], "next_states_found": [{"higher_by_eV": {"HSE06": 0.16}, "net_spin_μB": 0, "structure": "One Li lies 1.92 Å beyond the sheet's outer plane of atoms, in a hollow, with 3 Te at 2.81 Å."}]}, {"charge": 0, "method": "HSE06", "net_spin_μB": 1, "structure": "One Li lies 1.62 Å beyond the sheet's outer plane of atoms, in line with a site of Mo along the normal, with 3 Te at 2.67 (×2) and 2.69 Å.", "largest_moments_μB": ["Mo 0.83", "Mo 0.76", "Mo -0.50", "Mo -0.10", "Mo -0.09", "Mo -0.07", "Mo 0.07"], "Bader_charges_e": ["Li +0.89"], "one_electron_levels_in_the_gap_eV": {"HSE06": ["0.57: up, filled, 71% on Mo, 29% on Te", "0.11: down, filled, 71% on Mo, 29% on Te"], "r²SCAN+rVV10 with spin–orbit coupling": ["0.70: filled"]}, "nearest_atoms": ["Li 0.00 0.00 3.44", "Te 1.78 -0.98 1.72", "Te -0.01 2.08 1.76", "Te -1.90 -1.07 1.86", "Mo -0.20 -0.05 0.05"], "next_states_found": [{"higher_by_eV": {"HSE06": 0.15}, "net_spin_μB": 1, "structure": "One Li lies 1.81 Å beyond the sheet's outer plane of atoms, in a hollow, with 3 Te at 2.72 and 2.77 (×2) Å. Its moments are opposed (a broken-symmetry state), so this isn't a true gap between multiplets."}]}, {"charge": -1, "method": "HSE06", "net_spin_μB": 0, "structure": "One Li lies 1.53 Å beyond the sheet's outer plane of atoms, in line with a site of Mo along the normal, with 3 Te at 2.61 and 2.65 (×2) Å and 1 Mo at 3.30 Å.", "largest_moments_μB": ["Mo 1.12", "Mo -0.88", "Mo 0.80", "Mo -0.65", "Mo -0.59", "Mo -0.11", "Mo 0.10"], "Bader_charges_e": ["Li +0.88"], "one_electron_levels_in_the_gap_eV": {"HSE06": ["0.16: up, filled, 70% on Mo, 30% on Te", "0.56: up, filled, 69% on Mo, 30% on Te", "0.14: down, filled, 70% on Mo, 30% on Te", "0.71: down, filled, 69% on Mo, 30% on Te"], "r²SCAN+rVV10 with spin–orbit coupling": ["0.08 (×2): filled", "0.90 (×2): filled"]}, "charge_correction_eV": 0.56, "nearest_atoms": ["Li 0.00 0.00 3.35", "Te 0.04 2.03 1.70", "Te 1.83 -1.08 1.77", "Te -1.88 -1.15 1.88", "Mo -0.13 -0.21 0.06"], "next_states_found": [{"higher_by_eV": {"HSE06": 0.08}, "net_spin_μB": 2, "structure": "One Li lies 1.59 Å beyond the sheet's outer plane of atoms, in line with a site of Mo along the normal, with 3 Te at 2.63 (×2) and 2.65 Å and 1 Mo at 3.36 Å. Its moments are opposed (a broken-symmetry state), so this isn't a true gap between multiplets."}, {"higher_by_eV": {"HSE06": 0.27}, "net_spin_μB": 0, "structure": "One Li lies 1.54 Å beyond the sheet's outer plane of atoms, in line with a site of Mo along the normal, with 3 Te at 2.62 (×2) and 2.65 Å and 1 Mo at 3.32 Å."}]}], "lowest_neutral_shapes_of_the_search": [{"method": "r²SCAN+rVV10, roughly, in the small cell", "above_the_lowest_eV": 0.0, "net_spin_μB": 1, "structure": "One Li lies 1.63 Å beyond the sheet's outer plane of atoms, in line with a site of Mo along the normal, with 3 Te at 2.67 (×2) and 2.70 Å."}, {"method": "r²SCAN+rVV10, roughly, in the small cell", "above_the_lowest_eV": 0.16, "net_spin_μB": 1, "structure": "One Li lies 1.82 Å beyond the sheet's outer plane of atoms, in a hollow, with 3 Te at 2.75 (×2) and 2.79 Å."}], "run_times": ["r²SCAN+rVV10 single point in our DFT code (36 atoms): 14 s on 4 vCPUs (AMD EPYC).", "r²SCAN+rVV10 rough relaxations of the search, up to eight in turn, in our DFT code, 18 runs (37 atoms): 71 to 10,391 s each on 4 vCPUs (AMD EPYC, Intel Xeon).", "relaxations with a learned potential, and not DFT (37 atoms): 7 s on one shared H100.", "relaxations with the learned potential PET-MAD, and not DFT (37 atoms): 89 s on 16 vCPUs (AMD EPYC).", "r²SCAN+rVV10 single point in our DFT code, 6 runs (108 to 109 atoms): 43 to 224 s each on 16 vCPUs (AMD EPYC, Intel Xeon).", "r²SCAN+rVV10 relaxation in our DFT code, 12 runs (109 atoms): 104 to 1,408 s each on 16 vCPUs (AMD EPYC, Intel Xeon).", "HSE06 single point in our DFT code (108 atoms): 14 s on one H100.", "HSE06 relaxation in our DFT code, 10 runs (109 atoms): 13 to 51 s each on one H200.", "HSE06 relaxation in our DFT code, 5 runs (109 atoms): 16 to 50 s each on one H100.", "HSE06 search for a lower electronic state in our DFT code, 2 runs (109 atoms): 51 to 60 s each on one H200.", "r²SCAN+rVV10 search for a lower electronic state in our DFT code, 4 runs (109 atoms): 389 to 2,464 s each on 16 vCPUs (AMD EPYC).", "screened hybrid single point in our DFT code (108 atoms): 31 s on one H200.", "screened hybrid single point with a search for a lower electronic state in our DFT code, 2 runs (109 atoms): 45 to 155 s each on one H200.", "rev-vdW-DF2 single point in our DFT code (108 atoms): 26 s on 16 vCPUs (AMD EPYC).", "rev-vdW-DF2 relaxation with a search for a lower electronic state in our DFT code, 4 runs (109 atoms): 72 to 1,313 s each on 16 vCPUs (AMD EPYC, Intel Xeon).", "r²SCAN+rVV10 spin–orbit single point in our DFT code (108 atoms): 15 s on one H200.", "r²SCAN+rVV10 spin–orbit single point with a search for a lower electronic state in our DFT code, 3 runs (109 atoms): 26 to 73 s each on one H200.", "HSE06 search for a lower electronic state in our DFT code, 3 runs (109 atoms): 54 to 241 s each on one H100.", "screened hybrid single point with a search for a lower electronic state in our DFT code, 2 runs (109 atoms): 143 to 150 s each on one H100.", "r²SCAN+rVV10 spin–orbit single point with a search for a lower electronic state in our DFT code (109 atoms): 61 s on one H100."]}